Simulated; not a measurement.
{"formula": "CeCr3(BO3)4", "space_group": "R32", "property": "electric field gradients and quadrupole couplings", "method": {"name": "r²SCAN+U (U = 1 eV on Ce and 1 eV on Cr)", "program": "dft", "known_error": "In our tests on 74 crystals, none a known magnet or with a U, 83 quadrupole couplings lay typically 10% from the measured ones, but small ones can be far off, and in four salts with nearly degenerate d orbitals Fe's Mössbauer splittings were mostly 1.6 to 3 times too large."}, "notes": ["The gradients are for atoms at rest. Vzz is the tensor's principal value of largest size. A coupling is the size of eQVzz/h, for the isotope's tabulated quadrupole moment Q (Stone, IAEA, INDC(NDS)-0833, 2021). A site's number counts its element's sites in the structure's order.", "Spin–orbit coupling is left out, which can move the gradients at and beside Ce. In our tests it moved some heavy elements' by next to nothing, and Bi's in Bi₂Se₃ by over half.", "The gradients are those of the magnetic state, whose order, uneven filling of the orbitals or slight distortion can give a site a gradient or an asymmetry that the structure's symmetry forbids. Where it makes a site's atoms differ, the largest is given. An NQR line leaves out the hyperfine field of that order, which would split it.", "The remaining notes are on the crystal's structure and ground state.", "In our tests on oxides, the gap in r²SCAN with a U missed measured ones by 0.5 eV on average, and was about as often too wide as too narrow.", "r²SCAN+U can choose the wrong magnetic order, or give one to a crystal that really has none."], "caution": "Some of these results are doubtful; see the notes after them.", "values": {"sites": {"Ce": {"Vzz_1e21_V_per_m2": null}, "Cr": {"Vzz_1e21_V_per_m2": 1.07, "asymmetry": 0.72, "isotope": "53Cr", "quadrupole_coupling_size_MHz": 3.89, "highest_NQR_line_MHz": 2.11}, "B1": {"Vzz_1e21_V_per_m2": 2.81, "asymmetry": 0.0, "Vzz_axis": "along c", "isotope": "11B", "quadrupole_coupling_size_MHz": 2.76, "highest_NQR_line_MHz": 1.38}, "B2": {"Vzz_1e21_V_per_m2": 2.72, "asymmetry": 0.12, "Vzz_axis": "at 88° to its shortest bond (to O)", "isotope": "11B", "quadrupole_coupling_size_MHz": 2.67, "highest_NQR_line_MHz": 1.34}, "O1": {"Vzz_1e21_V_per_m2": -8.86, "asymmetry": 0.49, "isotope": "17O", "quadrupole_coupling_size_MHz": 5.48, "highest_NQR_line_MHz": 1.58}, "O2": {"Vzz_1e21_V_per_m2": -6.15, "asymmetry": 0.81, "isotope": "17O", "quadrupole_coupling_size_MHz": 3.81, "highest_NQR_line_MHz": 1.04}, "O3": {"Vzz_1e21_V_per_m2": 6.42, "asymmetry": 1.0, "isotope": "17O", "quadrupole_coupling_size_MHz": 3.97, "highest_NQR_line_MHz": 1.05}}}, "structure": {"cell": {"a": 9.544, "c": 7.57}, "sites": [["Ce", "3a", 0, 0, 0], ["Cr", "9d", 0.4436, 0, 0], ["B", "3b", 0, 0, 0.5], ["B", "9e", 0.5589, 0, 0.5], ["O", "9e", 0.1449, 0, 0.5], ["O", "9e", 0.4134, 0, 0.5], ["O", "18f", 0.0306, 0.8117, 0.1873]], "relaxed_in": "r²SCAN+U (U = 1 eV on Ce and 1 eV on Cr)", "starting_structure": "a calculated one from the Open Quantum Materials Database"}, "ground_state": {"method": "r²SCAN+U", "program": "dft", "energy_above_hull_meV_per_atom": 4, "magnetic_order": "ferromagnetic"}, "notes_on_the_results": {"notes": ["In 10²¹ V/m², Vzz comes out as −4.53 (asymmetry 0.00) at Ce. That isn't given as a value, since the f shell may be partly filled, and this calculation can't be relied on for which of its orbitals are filled.", "By Löwdin's projections, B1's p orbital along the axis of Vzz holds 0.50 electrons, and the two across it 0.63 each on average; B2's p orbital along the axis of Vzz holds 0.51 electrons, and the two across it 0.64 each on average. These counts move charge from anions to cations, so they compare only between sites with like neighbours, and to about 0.03 electron. In our tests an imbalance of under 0.2 electron followed the gradient poorly.", "Where the asymmetry is near 1, Vzz's sign and axis say little.", "The remaining notes are on the crystal's structure and ground state.", "The electrons with a U may settle in several states, and this is the lowest that a search found in this cell."]}, "run_times": {"this_property": ["r²SCAN+U single point with electric field gradients (20 atoms, 256 k-points, spin-polarised): 60 s on 16 vCPUs (Intel Xeon).", "r²SCAN+U single point (20 atoms, 256 k-points, spin-polarised): 79 s on 16 vCPUs (Intel Xeon).", "Together these used 37 vCPU-minutes."]}}